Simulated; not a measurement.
{"formula": "Ni2IrZn", "space_group": "Cm", "property": "electric field gradients and quadrupole couplings", "method": {"name": "r²SCAN", "program": "our DFT code", "known_error": "These runs use our DFT code's usual PAW data, as the ground state did."}, "notes": ["The gradients are for atoms at rest. Vzz is the tensor's principal value of largest size. A coupling is the size of eQVzz/h, for the isotope's tabulated quadrupole moment Q (Stone, IAEA, INDC(NDS)-0833, 2021). A site's number counts its element's sites in the structure's order.", "Spin–orbit coupling is left out, which can move the gradients at and beside Ir. In our tests it moved some heavy elements' by next to nothing, and Bi's in Bi₂Se₃ by over half.", "The gradients are those of the magnetic state, whose order, uneven filling of the orbitals or slight distortion can give a site a gradient or an asymmetry that the structure's symmetry forbids. Where it makes a site's atoms differ, the largest is given. An NQR line leaves out the hyperfine field of that order, which would split it.", "The remaining notes are on the crystal's structure and ground state.", "r²SCAN can give a metal moments that are too large, or that the real one lacks, and can choose the wrong order."], "caution": "Some of these results are doubtful; see the notes after them.", "structure": {"cell": {"a": 8.504, "b": 2.634, "c": 4.418, "beta": 101.3}, "sites": [["Ni", "2a", 0, 0, 0], ["Ni", "2a", 0.2523, 0, 0.7427], ["Ir", "2a", 0.5042, 0, 0.5133], ["Zn", "2a", 0.7487, 0, 0.2295]], "relaxed_in": "r²SCAN", "starting_structure": "a calculated one from the Alexandria database"}, "values": {"sites": {"Ni1": {"Vzz_1e21_V_per_m2": -2.17, "asymmetry": 0.14, "isotope": "61Ni", "quadrupole_coupling_size_MHz": 8.49, "highest_NQR_line_MHz": 4.26}, "Ni2": {"Vzz_1e21_V_per_m2": 1.75, "asymmetry": 0.5, "isotope": "61Ni", "quadrupole_coupling_size_MHz": 6.85, "highest_NQR_line_MHz": 3.56}, "Ir": {"Vzz_1e21_V_per_m2": -4.23, "asymmetry": 0.28, "Vzz_axis": "along b (towards a neighbouring Ir)", "isotope": "191Ir", "quadrupole_coupling_size_MHz": 83.5, "highest_NQR_line_MHz": 42.3}, "Zn": {"Vzz_1e21_V_per_m2": -3.08, "asymmetry": 0.93, "isotope": "67Zn", "quadrupole_coupling_size_MHz": 9.1, "highest_NQR_line_MHz": 2.43}}}, "ground_state": {"method": "r²SCAN", "program": "our DFT code", "energy_above_hull_meV_per_atom": 36, "magnetic_order": "antiferromagnetic"}, "notes_on_the_results": {"notes": ["By Löwdin's projections in our DFT code, Ir's d orbitals hold 8.17 electrons, and dxy + dx²−y² − (dxz + dyz)/2 − dz² is +0.21, with z along the axis of Vzz. These counts move charge from anions to cations, so they compare only between sites with like neighbours, and to about 0.03 electron. A positive imbalance makes Vzz more positive, but uneven p orbitals, which aren't counted, often outweigh it.", "The gradient at Ir is less sure than the known error says.", "The gradient at Ni1 and Ni2 is less sure than the known error says. In our repeats of gradients over 0.3 × 10²¹ V/m² that passed our other checks, our DFT code's and VASP's sizes differed by over a quarter at 17 of 48 sites of Ni, against 4% of the sites of most other elements.", "At Ni1, Ni2 and Zn, a coarser mesh of k-points may change the gradient by up to a quarter, or by 0.04 × 10²¹ V/m² where it is small.", "Where the asymmetry is near 1, Vzz's sign and axis say little.", "The remaining notes are on the crystal's structure and ground state.", "Another structure of this formula, one from Alexandria in space group Cmmm, lies 25 meV per atom below the crystal."]}, "run_times": {"this_property": ["Our DFT code, r²SCAN single point with electric field gradients (8 atoms, 4,320 k-points, spin-polarised): 1.8 min on 16 vCPUs (Intel Xeon).", "Our DFT code, r²SCAN single point with electric field gradients on a coarser k-mesh as a check (8 atoms, 1,920 k-points, spin-polarised): 83 s on 16 vCPUs (Intel Xeon).", "Our DFT code, r²SCAN single point (8 atoms, 2,592 k-points, spin-polarised): 2.4 min on 16 vCPUs (Intel Xeon).", "Together these used 89 vCPU-minutes."]}}